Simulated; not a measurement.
{"formula": "SrIr6SiAs3", "space_group": "P-6m2", "property": "relaxed structure and formation energy", "method": {"name": "r²SCAN", "program": "our DFT code", "known_error": "On compounds other than oxides and halides in our tests, it missed measured formation enthalpies by 0.06 eV per atom and volumes by 1.6% on average. Its competing phases and elements may have used any of our builds. Put on one zero, their energies agreed within 0.13 meV per atom in nine of ten, but about one magnetic run in fifty ended in another state."}, "notes": ["A learned potential took the relaxation's first steps, and DFT finished it. No distortion of lower symmetry was looked for, except any that an order of spins or orbitals brings, so the crystal may be unstable against one.", "The values with spin–orbit coupling rest on a further run, with no atom moved. All the others leave it out. In our tests on six compounds, our DFT code and VASP differed by 0.01 eV per atom on average in the coupling's effect on the formation energy.", "The hull is built from a list of measured and predicted phases of these elements, in the same method. Most of those were relaxed by a learned potential and then loosely by DFT, which in a few left the potential's cell as it was.", "In our tests the cohesive energies of 22 transition metals missed by 0.4 eV per atom on average, and a compound carries its elements' errors in proportion.", "The states at the Fermi level are averaged over about 0.1 eV.", "A label such as Ir1 counts that element's sites, in the structure's order.", "Our list of phases has no other structure of this formula, so none was compared."], "values": {"formation_energy_eV_per_atom": -0.496, "energy_above_hull_meV_per_atom": 64, "cohesive_energy_eV_per_atom": 5.75, "band_gap_eV": 0.0, "states_at_fermi_level_per_eV_per_atom": 0.39, "unenhanced_sommerfeld_coefficient_mJ_per_K2_per_mol_of_atoms": 0.91, "density_g_per_cm3": 14.32, "volume_Å3_per_atom": 15.75, "magnetic_order": "none", "formation_energy_with_spin_orbit_eV_per_atom": -0.464, "band_gap_with_spin_orbit_eV": 0.0, "states_at_fermi_level_with_spin_orbit_per_eV_per_atom": 0.39, "dimensions_of_bonding": 3, "is_polar": false, "nearest_neighbours_Å": {"Ir–Si": 2.45, "Ir–As": 2.46, "Sr–As": 3.06}, "neighbours": {"Sr": "6 As at 3.06 Å [SrAs₆ trigonal prism]", "Ir1": "1 Si at 2.45 Å, 4 As at 2.61 Å and 6 Ir (4 at 2.90 and 2 at 2.94 Å)", "Ir2": "2 As at 2.46 Å, 2 Si at 2.51 Å and 6 Ir (2 at 2.77 and 4 at 2.90 Å)", "Si": "9 Ir (3 at 2.45 and 6 at 2.51 Å) [tricapped trigonal prism]", "As": "6 Ir (2 at 2.46 and 4 at 2.61 Å) and 2 Sr at 3.06 Å"}, "shortest_distances_of_other_pairs_Å": {"Sr–Ir": 3.2, "Sr–Sr": 3.88, "Si–Si": 3.88}, "lowest_mixture_of_other_formulas": [{"formula": "SrIr2As2", "space_group": "P3_221", "share_of_atoms": 0.455, "formation_energy_eV_per_atom": -0.725, "structure_is_by_analogy": true}, {"formula": "Ir3Si2", "space_group": "P-3m1", "share_of_atoms": 0.227, "formation_energy_eV_per_atom": -0.68, "structure_is_by_analogy": true}, {"formula": "Ir", "share_of_atoms": 0.182}, {"formula": "IrAs2", "space_group": "P2_1/c", "share_of_atoms": 0.136, "formation_energy_eV_per_atom": -0.555, "structure_is_from": "the Materials Project"}], "energy_above_that_mixture_meV_per_atom": 64}, "structure": {"cell": {"a": 7.18, "c": 3.88}, "sites": [["Sr", "1a", 0, 0, 0], ["Ir", "3j", 0.5303, 0.4697, 0], ["Ir", "3k", 0.2048, 0.7952, 0.5], ["Si", "1c", "1/3", "2/3", 0], ["As", "3k", 0.8101, 0.1899, 0.5]], "relaxed_in": "r²SCAN", "before_relaxation": {"source": "a calculated one from the Open Quantum Materials Database", "space_group": "P-6m2", "cell": {"a": 7.239, "c": 3.916}, "sites": [["Sr", "1a", 0, 0, 0], ["Ir", "3j", 0.5307, 0.4693, 0], ["Ir", "3k", 0.2048, 0.7952, 0.5], ["Si", "1c", "1/3", "2/3", 0], ["As", "3k", 0.8097, 0.1903, 0.5]]}}, "notes_on_the_results": {"notes": ["Through its 6 As, Sr shares faces with 2 Sr, edges with 12 Ir, and corners with 12 Ir. Through its 4 As, Ir1 shares edges with 2 Sr and 4 Ir, and corners with 4 Sr and 12 Ir (Ir–As–Ir 70 to 138°). Through its 2 As, Ir2 shares edges with 2 Sr, and corners with 10 Ir (Ir–As–Ir 70 to 132°). That count leaves out Si.", "The formation energy is relative to fcc Sr (ferromagnetic in r²SCAN, unlike the real metal; the moments lower that metal by about 8 meV per Sr atom), fcc Ir, diamond Si and black As (not its usual form).", "No lower state came from starting with parallel spins."]}, "run_times": {"relaxation_and_ground_state": ["The learned potential PET-MAD, first guess at the structure, which DFT may not use (11 atoms): 9 s on 4 vCPUs (Intel Xeon).", "Our DFT code, r²SCAN single point, 5 runs (11 atoms): from 14 s (225 k-points, light settings) to 33 s (637 k-points) on 4 vCPUs (AMD EPYC), summing to 1.9 min.", "Our DFT code, r²SCAN relaxation (11 atoms, 270 k-points, 6 steps): 13 s on 16 vCPUs (AMD EPYC).", "Our DFT code, r²SCAN single point with band energies (11 atoms, 360 k-points, bands at 128 k-points): 12 s on 16 vCPUs (AMD EPYC).", "Our DFT code, r²SCAN single point with density of states (11 atoms, 128 k-points, 1,024-point k-mesh for the density of states): 36 s on 4 vCPUs (AMD EPYC).", "Our DFT code, r²SCAN+SOC single point with density of states (11 atoms, 128 k-points, 1,024-point k-mesh for the density of states): 32 s on 16 vCPUs (AMD EPYC).", "Together these used 26 vCPU-minutes."]}}